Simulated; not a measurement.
{"formula": "NaLi2TlBr6", "space_group": "R3", "property": "refractive index and optical absorption", "method": {"name": "r²SCAN+rVV10 by independent particles, moved to HSE06's gap, without excitons, local fields, phonons or spin–orbit coupling", "program": "dft", "known_error": "In our tests on 54 crystals with direct gaps over 1.2 eV, it missed the refractive index measured below the gap by 3% on average, while Abbe numbers were about a quarter too high, and absorption near the edge was often only half the measured."}, "notes": ["The onsets share the error of HSE06's gap. In our tests on 150 semiconductors to which it gave 1 to 4 eV, HSE06 missed the measured gap by 0.3 eV on average, and was up to about 1 eV too narrow in ionic ones.", "The remaining notes are on the crystal's structure and ground state.", "The gap of a halide in r²SCAN+rVV10 is typically 25 to 35% too narrow, by our tests.", "With spin–orbit coupling a gap in r²SCAN+rVV10 is usually too narrow, so it needn't be nearer the real one than the gap without."], "caution": "Some of these results are doubtful; see the notes after them.", "values": {"refractive_index_at_long_wavelengths": 2.02, "electronic_permittivity": 4.1, "refractive_index_at_589_nm": 2.18, "refractive_index_at_589_nm_by_polarisation": {"across c": 2.19, "along c": 2.17}, "birefringence_at_long_wavelengths": 0.017, "birefringence_at_589_nm": 0.02, "abbe_number": null, "onset_of_direct_absorption_at_1_per_μm_eV": 2.63, "onset_above_band_gap_eV": 0.05, "onset_of_direct_absorption_at_10_per_μm_eV": 2.85, "direct_absorption_at_589_nm_per_μm": 0, "efficiency_of_an_ideal_solar_cell_0.5_μm_thick_by_direct_absorption_percent": 9.8}, "structure": {"cell": {"a": 6.924, "c": 19.077}, "sites": [["Na", "3a", 0, 0, 0], ["Li", "3a", 0, 0, 0.1955], ["Li", "3a", 0, 0, 0.6972], ["Tl", "3a", 0, 0, 0.5091], ["Br", "9b", 0.0161, 0.3419, 0.7716], ["Br", "9b", 0.0411, 0.6993, 0.2697]], "relaxed_in": "r²SCAN+rVV10", "starting_structure": "a calculated one from the Alexandria database"}, "ground_state": {"method": "r²SCAN+rVV10", "program": "dft", "energy_above_hull_meV_per_atom": 19, "magnetic_order": "none"}, "notes_on_the_results": {"notes": ["Every transition is moved up by 0.64 eV, which makes the least direct gap 2.62 eV, as in HSE06. The band gap in HSE06 is 2.58 eV, and without phonons nothing is absorbed between the two.", "The transition across r²SCAN+rVV10's least direct gap, at Γ, is allowed: its Kane energy 2|p|²/m is 1.04 eV, as a mean over polarisations (1.6 across c and 0.00 along c). That is summed over the 2 transitions within about 0.03 eV of the lowest.", "The polarisations' onsets lie close together: their spread, from where one reaches 1 per μm to where all do, is 0.03 eV.", "Up to 10 eV, the mean ε₂, smoothed by 0.1 eV, has peaks of 3.0 at 3.2 eV, 3.8 at 5.3 eV and 6.4 at 7.7 eV.", "The mean index rises by 0.2453 from 656 to 486 nm, for an Abbe number of 4.8, which doesn't count, since the crystal absorbs at or near those wavelengths.", "Sunlight (AM1.5G) offers 5.3 mA/cm² above the band gap of 2.58 eV, of which a film 500 nm thick on a mirror, with no reflection at its front, absorbs 4.7. With only the radiative loss of a perfect absorber with that gap, a film's efficiency would be 9.8%.", "Spin–orbit coupling, which is left out, narrows the least direct gap by 0.14 eV, and may move the onsets by as much."]}, "run_times": {"this_property": ["HSE06 single point with band energies (10 atoms, 50 k-points, bands at 5 k-points): 34 s on 16 vCPUs (Intel Xeon).", "r²SCAN+rVV10 single point with independent-particle optics (10 atoms, 4×4×4 k-mesh, 83 bands, k·p interpolation between the k-points): 69 s on 4 vCPUs (Intel Xeon).", "r²SCAN+rVV10 single point with independent-particle optics (10 atoms, 4×4×4 k-mesh, 1 k-point for the optics, 19 empty bands): 45 s on 4 vCPUs (Intel Xeon).", "Together these used 17 vCPU-minutes."]}}